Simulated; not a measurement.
{"formula": "SrMg3SiN4", "space_group": "I4_1/a", "property": "relaxed structure and ground state", "method": {"name": "vdW-DF2", "program": "VASP 6.6.1", "in_general": "The crystal is relaxed with density functional theory in VASP, a plane-wave PAW code, using vdW-DF2, a nonlocal van der Waals functional, with spin. DFT starts from a learned potential's guess (PET-MAD or PET-OMat) where that lies near the starting structure, and from the starting structure too where the guess goes far. A few collinear magnetic orders are tried wherever a moment survives, and the relaxation keeps the starting symmetry unless such an order lowers it. All this is at 0 K, for perfectly ordered crystals, without zero-point energy, spin–orbit coupling or a Hubbard U. VASP gives the energies, forces and stresses, and our own optimiser moves the atoms and the cell, with the stress corrected for the finite cutoff."}, "values": {"volume_Å3_per_atom": 13.14, "density_g_per_cm3": 3.43, "formation_energy_eV_per_atom": -1.111, "band_gap_eV": 2.49, "least_direct_gap_eV": 2.78, "magnetic_order": "none"}, "structure": {"origin_choice": 2, "cell": {"a": 11.757, "c": 13.694}, "sites": [["Sr", "16f", 0.2405, 0.0094, 0.3229], ["Mg", "16f", 0.0072, 0.3928, 0.8201], ["Mg", "16f", 0.0237, 0.4097, 0.5596], ["Mg", "16f", 0.0258, 0.4036, 0.062], ["Si", "16f", 0.0342, 0.4263, 0.3073], ["N", "16f", 0.0468, 0.0942, 0.4177], ["N", "16f", 0.0537, 0.0782, 0.2], ["N", "16f", 0.0781, 0.0743, 0.6853], ["N", "16f", 0.0923, 0.0886, 0.9474]], "relaxed_in": "vdW-DF2", "starting_structure": "a measured one from the Crystallography Open Database", "before_relaxation": {"space_group": "I4_1/a", "origin_choice": 2, "cell": {"a": 11.495, "c": 13.512}, "sites": [["Sr", "16f", 0.2409, 0.0068, 0.3196], ["Mg", "16f", 0.0063, 0.3931, 0.8193], ["Mg", "16f", 0.0213, 0.4104, 0.5607], ["Mg", "16f", 0.0249, 0.4056, 0.0623], ["Si", "16f", 0.0331, 0.4247, 0.3075], ["N", "16f", 0.0473, 0.0947, 0.4196], ["N", "16f", 0.0554, 0.0783, 0.1985], ["N", "16f", 0.0786, 0.0765, 0.6862], ["N", "16f", 0.0904, 0.0852, 0.9469]]}}, "measured": ["Measured at an unlisted temperature: a = 11.495 Å and c = 13.512 Å (Schmiechen et al., Chemistry of Materials, 2014; COD 4001936). The relaxed volume is 6.0% larger. In the measured cell, the relaxed fractional coordinates put every atom within 0.06 Å of its measured place."], "notes_on_the_results": {"notes": ["Relaxed SrMg₃SiN₄: space group I4_1/a, 72 atoms in the primitive cell, 13.14 Å³ per atom, 3.43 g/cm³", "Neighbours: Sr has 8 N (7 at 2.71 to 3.01 and 1 at 3.43 Å), 8 Mg at 3.23 to 3.51 Å, 3 Si (1 at 3.26, 1 at 3.28 and 1 at 3.32 Å) and 2 Sr at 3.43 Å [3 more N at 3.78 to 3.87 Å]. Mg1 has 5 N (4 at 2.09 to 2.26 and 1 at 2.94 Å), 1 Si at 2.79 Å and 2 Mg at 2.91 and 2.99 Å. Mg2 has 4 N (1 at 2.03, 2 at 2.11 and 1 at 2.21 Å) [MgN₄, with angles of 82 to 122°]. Mg3 has 4 N at 2.09 to 2.31 Å [MgN₄, with angles of 96 to 121°]. Si has 4 N (1 at 1.79, 2 at 1.80 and 1 at 1.82 Å) [SiN₄ tetrahedron, angles 103 to 116°]. N1 has 1 Si at 1.80 Å, 4 Mg (3 at 2.09 to 2.21 and 1 at 2.94 Å) and 2 Sr at 2.80 and 3.43 Å. N2, N3 and N4 have 1 Si at 1.79 to 1.82 Å, 3 Mg at 2.03 to 2.31 Å and 2 Sr at 2.71 to 3.01 Å. The shortest Mg–Mg distance is 2.74 Å and Mg–Si 2.74 Å.", "Formation energy: −1.111 eV per atom, from fcc Sr (space group Fm-3m), hcp Mg (space group P6_3/mmc), Si (space group Fd-3m) and N₂ molecules.", "Magnetism: no moments survive from a start with parallel spins.", "Band gap (vdW-DF2): 2.49 eV, indirect, from a point near k = (0, 0, 0.83) to Γ. The least direct gap is 2.78 eV, at Γ. Here k is in the reciprocal axes of the conventional cell."]}, "run_times": {"this_calculation": ["The learned potential PET-MAD, first guess at the structure, which DFT may not use (72 atoms): 14 s on 4 vCPUs (AMD EPYC).", "VASP, vdW-DF2 single point, 2 runs (72 atoms): 10 min (3×3×3 k-mesh) and 29 min (2×2×2 k-mesh, spin-polarised, light settings) on 32 vCPUs.", "The learned potential PET-OMat, finite-difference Hessian to precondition DFT's relaxation (72 atoms): 27 s on 4 vCPUs (AMD EPYC).", "VASP, vdW-DF2 relaxation (72 atoms, 2×2×2 k-mesh, 5 steps): 50 min on 32 vCPUs (Intel Xeon).", "VASP, vdW-DF2 single point with band energies (72 atoms, 16 k-points, bands at 36 k-points): 78 min on 32 vCPUs (AMD EPYC).", "Together these used 89 vCPU-hours."]}}